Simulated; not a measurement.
{"formula": "Rb2Ag2MgBr6", "space_group": "C2/m", "property": "effective masses", "method": {"name": "r²SCAN+rVV10 without spin–orbit coupling or phonons, as the bare bands' conductivity masses, averaged over each edge's carriers at 300 K", "program": "The DFT code and BoltzTraP2 26.3.1", "known_error": "In our tests against HSE06 with spin–orbit coupling, r²SCAN's mean masses were 8% off for the electrons of 12 semiconductors and 13% off for the holes of nine, which were mostly too light."}, "notes": ["A carrier's mass is the harmonic mean over directions.", "The distance to the next band is the least at one k-point, among the states within 0.1 eV of the edge.", "The remaining notes are on the crystal's structure and ground state.", "r²SCAN+rVV10 puts Cu's and Ag's filled d levels too high, so such a compound's gap is typically 1 to 2 eV too narrow, and can close."], "values": {"electron_mass_mₑ": 0.36, "electron_masses_by_direction_mₑ": {"along b": 0.3, "at 5° from a": 0.37, "at 5° from the normal to the ab plane": 0.44}, "electron_density_of_states_mass_mₑ": 0.36, "effective_density_of_conduction_states_at_300_K_per_cm3": 5.4e+18, "conduction_bottom_at": "Γ", "distance_to_the_next_conduction_band_eV": 1.54, "hole_mass_mₑ": 1.4, "hole_masses_by_direction_mₑ": {"along b": 0.67, "at 3° from a": 1.6, "at 3° from the normal to the ab plane": 16}, "hole_density_of_states_mass_mₑ": 2.3, "effective_density_of_valence_states_at_300_K_per_cm3": 8.9e+19, "valence_top_at": "Γ", "distance_to_the_next_valence_band_eV": 0.01}, "structure": {"cell": {"a": 14.465, "b": 7.486, "c": 7.367, "beta": 120.96}, "sites": [["Rb", "4i", 0.2486, 0, 0.7004], ["Ag", "4i", 0.4187, 0, 0.2851], ["Mg", "2a", 0, 0, 0], ["Br", "4i", 0.2143, 0, 0.1286], ["Br", "8j", 0.0485, 0.245, 0.2952]], "relaxed_in": "r²SCAN+rVV10", "starting_structure": "a calculated one from the Alexandria database"}, "ground_state": {"method": "r²SCAN+rVV10", "program": "dft", "energy_above_hull_meV_per_atom": 69, "magnetic_order": "none"}, "run_times": {"this_property": ["r²SCAN+rVV10 single point with band energies, 6 runs (11 atoms, 3×3×3 k-mesh): from 6 s (bands at 46 k-points) to 76 s (bands at 114 k-points) on 16 vCPUs (Intel Xeon), summing to 2.5 min.", "BoltzTraP2, band interpolation and Boltzmann transport (11 atoms, 3 bands, 588 irreducible k-points): 17 s on 4 vCPUs (AMD EPYC).", "Together these used 42 vCPU-minutes."]}}